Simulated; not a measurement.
{"formula": "V3TeBr4Cl3", "space_group": "P1", "property": "electric field gradients and quadrupole couplings", "method": {"name": "r²SCAN+U+rVV10 (U = 1 eV on V)", "program": "dft", "known_error": "In our tests on 74 crystals, none a known magnet or with a U, 83 quadrupole couplings lay typically 10% from the measured ones, but small ones can be far off, and in four salts with nearly degenerate d orbitals Fe's Mössbauer splittings were mostly 1.6 to 3 times too large."}, "notes": ["The gradients are for atoms at rest. Vzz is the tensor's principal value of largest size. A coupling is the size of eQVzz/h, for the isotope's tabulated quadrupole moment Q (Stone, IAEA, INDC(NDS)-0833, 2021). A site's number counts its element's sites in the structure's order.", "Spin–orbit coupling is left out, which can move the gradients at and beside Te. In our tests it moved some heavy elements' by next to nothing, and Bi's in Bi₂Se₃ by over half.", "The gradients are those of the magnetic state, whose order, uneven filling of the orbitals or slight distortion can give a site a gradient or an asymmetry that the structure's symmetry forbids. Where it makes a site's atoms differ, the largest is given. An NQR line leaves out the hyperfine field of that order, which would split it.", "The remaining notes are on the crystal's structure and ground state.", "In our tests on five chlorides and bromides, the gap in r²SCAN with a U was up to 1.5 eV too narrow.", "r²SCAN+U+rVV10 can choose the wrong magnetic order, or give one to a crystal that really has none.", "With a U, an order of the d orbitals can distort a crystal far more than it really does."], "caution": "Some of these results are doubtful; see the notes after them.", "values": {"sites": {"V1": {"Vzz_1e21_V_per_m2": -7.17, "asymmetry": 0.19, "isotope": "51V", "quadrupole_coupling_size_MHz": 9.02, "highest_NQR_line_MHz": 1.93}, "V2": {"Vzz_1e21_V_per_m2": -6.65, "asymmetry": 0.4, "isotope": "51V", "quadrupole_coupling_size_MHz": 8.36, "highest_NQR_line_MHz": 1.76}, "V3": {"Vzz_1e21_V_per_m2": -8.51, "asymmetry": 0.22, "isotope": "51V", "quadrupole_coupling_size_MHz": 10.7, "highest_NQR_line_MHz": 2.28}, "Te": {"Vzz_1e21_V_per_m2": 18.3, "asymmetry": 0.54}, "Br1": {"Vzz_1e21_V_per_m2": -3.08, "asymmetry": 0.85, "isotope": "79Br", "quadrupole_coupling_size_MHz": 23.0, "highest_NQR_line_MHz": 12.8}, "Br2": {"Vzz_1e21_V_per_m2": -17.5, "asymmetry": 0.69, "isotope": "79Br", "quadrupole_coupling_size_MHz": 130, "highest_NQR_line_MHz": 70.2}, "Br3": {"Vzz_1e21_V_per_m2": -22.4, "asymmetry": 0.62, "isotope": "79Br", "quadrupole_coupling_size_MHz": 167, "highest_NQR_line_MHz": 88.9}, "Br4": {"Vzz_1e21_V_per_m2": -20.0, "asymmetry": 0.55, "isotope": "79Br", "quadrupole_coupling_size_MHz": 149, "highest_NQR_line_MHz": 78.3}, "Cl1": {"Vzz_1e21_V_per_m2": -8.95, "asymmetry": 0.52, "Vzz_axis": "at 89° to its shortest bond (to V)", "isotope": "35Cl", "quadrupole_coupling_size_MHz": 17.7, "highest_NQR_line_MHz": 9.23}, "Cl2": {"Vzz_1e21_V_per_m2": -8.42, "asymmetry": 0.56, "Vzz_axis": "at 89° to its shortest bond (to V)", "isotope": "35Cl", "quadrupole_coupling_size_MHz": 16.6, "highest_NQR_line_MHz": 8.74}, "Cl3": {"Vzz_1e21_V_per_m2": -9.55, "asymmetry": 0.43, "Vzz_axis": "at 90° to its shortest bond (to V)", "isotope": "35Cl", "quadrupole_coupling_size_MHz": 18.9, "highest_NQR_line_MHz": 9.72}}}, "structure": {"cell": {"a": 6.206, "b": 7.22, "c": 7.38, "alpha": 60.82, "beta": 88.8, "gamma": 89.53}, "sites": [["V", "1a", 0, 0, 0], ["V", "1a", 0.0019, 0.5332, 0.0004], ["V", "1a", 0.9934, 0.5165, 0.494], ["Te", "1a", 0.7112, 0.6727, 0.1749], ["Br", "1a", 0.247, 0.3473, 0.8307], ["Br", "1a", 0.7755, 0.6796, 0.6676], ["Br", "1a", 0.7757, 0.186, 0.151], ["Br", "1a", 0.7773, 0.1778, 0.6743], ["Cl", "1a", 0.2025, 0.8385, 0.3127], ["Cl", "1a", 0.2065, 0.3719, 0.3221], ["Cl", "1a", 0.223, 0.8431, 0.8466]], "relaxed_in": "r²SCAN+U+rVV10 (U = 1 eV on V)", "starting_structure": "a calculated one, made by putting other elements into a structure from the Materials Project or the Crystallography Open Database and relaxing it with the learned potential PET-OMat"}, "ground_state": {"method": "r²SCAN+U+rVV10", "program": "dft", "energy_above_hull_meV_per_atom": 137, "magnetic_order": "ferromagnetic"}, "notes_on_the_results": {"notes": ["By Löwdin's projections, Cl1's p orbital along the axis of Vzz holds 1.89 electrons, and the two across it 1.77 each on average; Cl2's p orbital along the axis of Vzz holds 1.90 electrons, and the two across it 1.78 each on average; Cl3's p orbital along the axis of Vzz holds 1.90 electrons, and the two across it 1.76 each on average. These counts move charge from anions to cations, so they compare only between sites with like neighbours, and to about 0.03 electron. In our tests an imbalance of under 0.2 electron followed the gradient poorly.", "Where the asymmetry is near 1, Vzz's sign and axis say little.", "The remaining notes are on the crystal's structure and ground state.", "The crystal's relaxation began in space group P3m1 with 11 atoms in the primitive cell, and didn't keep that symmetry.", "The electrons with a U may settle in several states, and this is the lowest that a search found in this cell."]}, "run_times": {"this_property": ["r²SCAN+U+rVV10 single point with electric field gradients (22 atoms, 72 k-points, spin-polarised): 5.4 min on 16 vCPUs (Intel Xeon).", "r²SCAN+U+rVV10 single point (22 atoms, 72 k-points, spin-polarised): 4.2 min on 16 vCPUs (Intel Xeon).", "Together these used 2.5 vCPU-hours."]}}